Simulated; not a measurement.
{"material": "amorphous Ta₂O₅ on InGaAs₂", "family": "amorphous insulators on silicon, germanium and other cubic channels", "design": {"channel": "InGaAs2", "host": "Ta", "guest": null, "share": 0.2, "nitrogen": 0}, "what": "one periodic stack of amorphous Ta₂O₅ and InGaAs₂(001), with two interfaces", "formula": "Ga24In24Ta38As40O107", "method": "A stack is periodic, with two abrupt interfaces on InGaAs₂(001), and has no native oxide, interlayer, hydrogen or fixed charge. Both of the channel's faces end in Ga and In. The insulator has just enough extra anions to take the electrons of the faces' cut bonds. The channel is an unstrained, ordered cell of eight atoms, and not a random alloy. The insulator was melted and quenched between the faces by the learned potential PET-MAD, with every mass set to 25 u, under restraints that keep the channel whole, its back bonds free of anions, the anions apart and the film unpolarised. Then r²SCAN relaxed it for up to about eight steps at one k-point, with the channel's inner planes held, and lined up the two sides by the potentials at their atoms. The insulator's edges are medians over 6 cells of the glass alone, which PET-MAD quenched and r²SCAN relaxed. They are from PBE0 with 1/ε∞ of exact exchange, in one snapshot of PET-MAD's zero-point and 300 K vibrations. The channel's edges are HSE06's at r²SCAN's lattice, with the valence edge raised as spin–orbit coupling raises r²SCAN's. The code is our DFT code, but for the channel's lattice and spin–orbit shift and the glass's ε∞, which are VASP's.", "check_against_measurements": {"summary": "This method failed its check, against internal photoemission from one group on 12 channels and photoemission from seven groups on silicon. Between channels, a change in the insulator's conduction edge over the channel's valence edge was 0.68 eV off (root mean square), where 0.5 was allowed and predicting no change gives 0.70. A change of insulator was 0.69 eV off for electrons, against 0.64, and 0.87 for holes, against 0.92. Without silica, both were about twice as far off as predicting no change. Against internal photoemission, the conduction edges of insulators other than silica lay 0.5 eV too low on silicon, on average, and 0.5 eV too high on germanium. Barriers for holes were 0.7 eV too high on average, and Al₂O₃'s and HfO₂'s on silicon 0.9 to 2.3 eV too high. Nine of the alloy channels weren't compared, SiGe among them. The channel's gap, which the barrier for electrons subtracts, is unchecked, as are the density, the permittivity and the bonds.", "properties": {}}, "caveats": ["The potential feels no long-range field, and it sets where the ions near the interface end up, and so the interface's dipole. Melting eight pairs again in r²SCAN moved their mean barriers by up to 0.7 eV, and the standard errors leave that out.", "A stack has a gap if r²SCAN gives it over 0.3 eV at its one k-point. The others are averaged in, and the mean is unsound if they are the majority.", "By our own rule, a cell is partly crystallised if its cations' strongest Bragg peak is over half a perfect crystal's. Glassy ones have 0.15 to 0.4 of it, and some lie between.", "The hybrid's gaps of these glasses can miss those of real films by about 2 eV either way. Silica's is 9.9 eV against a measured 8.9 (Afanas'ev and Stesmans, 2000)."], "this_stack": {"electron_barrier_ev": 2.301, "hole_barrier_ev": 2.858, "r2scan_gap_at_one_k_point_ev": 1.486}, "mean_of_all_stacks": {"electron_barrier_ev": 2.095, "hole_barrier_ev": 3.063, "percent_with_a_gap": 100.0}, "partly_crystallised": false, "strongest_bragg_peak_of_the_cations": 0.168, "mean_atom_of_the_channel_faces": {"bonds_to_insulator_anions": 2.25, "bonds_to_insulator_cations": 0.125, "bonds_along_the_face": 0.0, "share_with_under_four_bonds": 0.0}, "largest_force_left_ev_angstrom": 0.126, "quench_ps": 13.8, "structure_from_learned_potential": {"lattice_angstrom": [[11.782, 0.0, 0.0], [0.0, 11.782, 0.0], [0.0, 0.0, 31.985]], "sites_fractional": [["Ga", 0.0167, 0.9871, 0.4536], ["In", 0.2415, 0.2551, 0.4668], ["Ga", 0.0158, 0.5276, 0.4471], ["In", 0.2994, 0.8231, 0.4591], ["Ga", 0.5102, 0.0141, 0.4637], ["In", 0.7466, 0.195, 0.476], ["Ga", 0.4914, 0.4825, 0.4527], ["In", 0.7894, 0.7824, 0.4601], ["As", 0.1218, 0.376, 0.4137], ["As", 0.3863, 0.1369, 0.4185], ["As", 0.1318, 0.8739, 0.406], ["As", 0.3874, 0.6378, 0.4181], ["As", 0.6259, 0.3531, 0.419], ["As", 0.8887, 0.1242, 0.4163], ["As", 0.6275, 0.8854, 0.418], ["As", 0.8762, 0.6329, 0.4086], ["Ga", 0.9998, 0.2514, 0.3688], ["In", 0.2615, 0.0137, 0.367], ["Ga", 0.0033, 0.7506, 0.3655], ["In", 0.2571, 0.5081, 0.3693], ["Ga", 0.5021, 0.2524, 0.3694], ["In", 0.7547, 0.0054, 0.368], ["Ga", 0.5071, 0.7531, 0.3702], ["In", 0.7412, 0.4908, 0.369], ["As", 0.1151, 0.125, 0.3223], ["As", 0.385, 0.375, 0.3223], ["As", 0.1151, 0.625, 0.3223], ["As", 0.385, 0.875, 0.3223], ["As", 0.6151, 0.125, 0.3223], ["As", 0.885, 0.375, 0.3223], ["As", 0.6151, 0.625, 0.3223], ["As", 0.885, 0.875, 0.3223], ["Ga", 0.0, 0.0, 0.2763], ["In", 0.25, 0.25, 0.2763], ["Ga", 0.0, 0.5, 0.2763], ["In", 0.25, 0.75, 0.2763], ["Ga", 0.5, 0.0, 0.2763], ["In", 0.75, 0.25, 0.2763], ["Ga", 0.5, 0.5, 0.2763], ["In", 0.75, 0.75, 0.2763], ["As", 0.1151, 0.375, 0.2302], ["As", 0.385, 0.125, 0.2302], ["As", 0.1151, 0.875, 0.2302], ["As", 0.385, 0.625, 0.2302], ["As", 0.6151, 0.375, 0.2302], ["As", 0.885, 0.125, 0.2302], ["As", 0.6151, 0.875, 0.2302], ["As", 0.885, 0.625, 0.2302], ["Ga", 0.0, 0.25, 0.1842], ["In", 0.25, 0.0, 0.1842], ["Ga", 0.0, 0.75, 0.1842], ["In", 0.25, 0.5, 0.1842], ["Ga", 0.5, 0.25, 0.1842], ["In", 0.75, 0.0, 0.1842], ["Ga", 0.5, 0.75, 0.1842], ["In", 0.75, 0.5, 0.1842], ["As", 0.1151, 0.125, 0.1381], ["As", 0.385, 0.375, 0.1381], ["As", 0.1151, 0.625, 0.1381], ["As", 0.385, 0.875, 0.1381], ["As", 0.6151, 0.125, 0.1381], ["As", 0.885, 0.375, 0.1381], ["As", 0.6151, 0.625, 0.1381], ["As", 0.885, 0.875, 0.1381], ["Ga", 0.9995, 0.0016, 0.0945], ["In", 0.2411, 0.2583, 0.093], ["Ga", 0.9962, 0.5019, 0.091], ["In", 0.2497, 0.7455, 0.0929], ["Ga", 0.5044, 0.9977, 0.0958], ["In", 0.75, 0.2514, 0.0891], ["Ga", 0.4994, 0.4959, 0.0917], ["In", 0.7511, 0.7461, 0.092], ["As", 0.1108, 0.3783, 0.0425], ["As", 0.3701, 0.109, 0.0573], ["As", 0.1069, 0.8703, 0.0499], ["As", 0.3737, 0.6108, 0.0471], ["As", 0.6026, 0.3669, 0.041], ["As", 0.8877, 0.1148, 0.0465], ["As", 0.6183, 0.88, 0.0494], ["As", 0.8602, 0.6009, 0.0436], ["Ga", 0.0188, 0.2226, 0.0022], ["In", 0.2576, 0.9771, 0.0065], ["Ga", 0.9722, 0.748, 0.0129], ["In", 0.2758, 0.4582, 0.9951], ["Ga", 0.4823, 0.2105, 0.0074], ["In", 0.7614, 0.9809, 0.9983], ["Ga", 0.4825, 0.7595, 0.0118], ["In", 0.6985, 0.507, 0.9852], ["Ta", 0.6052, 0.6974, 0.921], ["O", 0.171, 0.1478, 0.5977], ["O", 0.394, 0.8687, 0.9848], ["O", 0.2612, 0.9444, 0.75], ["O", 0.284, 0.981, 0.5627], ["O", 0.7402, 0.715, 0.5175], ["O", 0.559, 0.641, 0.6639], ["O", 0.0124, 0.3366, 0.5721], ["O", 0.261, 0.4282, 0.8562], ["O", 0.4817, 0.4178, 0.6651], ["O", 0.372, 0.2004, 0.6755], ["Ta", 0.784, 0.8163, 0.8433], ["Ta", 0.9889, 0.4666, 0.811], ["O", 0.3685, 0.8096, 0.8131], ["O", 0.9735, 0.714, 0.5547], ["O", 0.961, 0.467, 0.4961], ["O", 0.1962, 0.312, 0.6432], ["O", 0.6144, 0.1271, 0.8252], ["Ta", 0.1616, 0.0603, 0.5408], ["O", 0.6937, 0.4457, 0.6504], ["Ta", 0.2152, 0.1546, 0.6591], ["O", 0.0319, 0.3673, 0.8547], ["O", 0.8722, 0.0413, 0.6923], ["O", 0.3235, 0.6874, 0.7109], ["O", 0.5831, 0.8593, 0.9391], ["O", 0.3678, 0.3917, 0.4856], ["O", 0.7618, 0.927, 0.7979], ["Ta", 0.7699, 0.0852, 0.8319], ["O", 0.7181, 0.0952, 0.5773], ["O", 0.4161, 0.9163, 0.4887], ["Ta", 0.1777, 0.6501, 0.6824], ["O", 0.8886, 0.5694, 0.671], ["O", 0.1888, 0.2274, 0.5289], ["O", 0.5947, 0.1076, 0.5019], ["O", 0.7169, 0.3572, 0.947], ["O", 0.3962, 0.552, 0.57], ["O", 0.3369, 0.3343, 0.5715], ["O", 0.4927, 0.0633, 0.8891], ["O", 0.0226, 0.3926, 0.7609], ["O", 0.2449, 0.6815, 0.8762], ["O", 0.2379, 0.156, 0.7291], ["Ta", 0.1769, 0.0763, 0.777], ["O", 0.2002, 0.6885, 0.5415], ["O", 0.7416, 0.6988, 0.6197], ["O", 0.3034, 0.5169, 0.9371], ["Ta", 0.3758, 0.9295, 0.6097], ["Ta", 0.5458, 0.9177, 0.7093], ["O", 0.4632, 0.8193, 0.7416], ["Ta", 0.1818, 0.3246, 0.5844], ["O", 0.9466, 0.8063, 0.8238], ["O", 0.3621, 0.8811, 0.8959], ["O", 0.9297, 0.8385, 0.745], ["O", 0.7479, 0.1064, 0.9542], ["Ta", 0.1751, 0.2978, 0.864], ["O", 0.309, 0.044, 0.9475], ["Ta", 0.9725, 0.8242, 0.9286], ["O", 0.4815, 0.6156, 0.9007], ["O", 0.7532, 0.6979, 0.8022], ["Ta", 0.6123, 0.3064, 0.6645], ["O", 0.8191, 0.1139, 0.7754], ["O", 0.545, 0.5145, 0.5054], ["Ta", 0.7562, 0.5618, 0.7722], ["O", 0.1291, 0.1491, 0.8966], ["Ta", 0.2622, 0.6263, 0.5894], ["O", 0.0371, 0.0389, 0.7621], ["Ta", 0.473, 0.4447, 0.7918], ["O", 0.9338, 0.5996, 0.7582], ["O", 0.6506, 0.7587, 0.8688], ["Ta", 0.8167, 0.7064, 0.5667], ["O", 0.1535, 0.1535, 0.9859], ["O", 0.1706, 0.7793, 0.801], ["O", 0.383, 0.1264, 0.7953], ["O", 0.277, 0.0008, 0.6475], ["O", 0.3305, 0.214, 0.8834], ["Ta", 0.4105, 0.1969, 0.7325], ["O", 0.4864, 0.025, 0.5796], ["Ta", 0.7302, 0.5954, 0.6647], ["Ta", 0.5768, 0.1467, 0.5648], ["O", 0.7242, 0.6002, 0.9308], ["O", 0.8311, 0.5368, 0.5696], ["O", 0.5618, 0.2204, 0.6198], ["Ta", 0.8016, 0.2356, 0.9299], ["O", 0.5595, 0.2609, 0.7175], ["O", 0.4965, 0.912, 0.6538], ["Ta", 0.4455, 0.4218, 0.5373], ["O", 0.349, 0.7763, 0.6034], ["O", 0.8681, 0.76, 0.8943], ["O", 0.7613, 0.9632, 0.8715], ["O", 0.4115, 0.5525, 0.826], ["Ta", 0.8644, 0.0233, 0.5636], ["O", 0.4908, 0.3235, 0.8346], ["Ta", 0.9499, 0.4541, 0.7092], ["O", 0.176, 0.3316, 0.9259], ["Ta", 0.9084, 0.1734, 0.6626], ["O", 0.9553, 0.3285, 0.6746], ["O", 0.3635, 0.2869, 0.9768], ["O", 0.9433, 0.2593, 0.9538], ["O", 0.0939, 0.6532, 0.4686], ["O", 0.6277, 0.4785, 0.7897], ["O", 0.8455, 0.0634, 0.5092], ["O", 0.7547, 0.2282, 0.668], ["Ta", 0.8448, 0.9725, 0.7448], ["O", 0.1022, 0.5221, 0.6979], ["Ta", 0.0733, 0.7576, 0.5108], ["O", 0.9134, 0.1314, 0.6076], ["O", 0.8216, 0.8742, 0.5742], ["O", 0.8759, 0.8488, 0.9796], ["O", 0.3813, 0.3351, 0.7609], ["Ta", 0.2968, 0.7971, 0.7586], ["O", 0.5492, 0.301, 0.545], ["O", 0.5735, 0.6622, 0.9819], ["O", 0.1412, 0.6997, 0.6297], ["O", 0.8363, 0.4821, 0.8195], ["O", 0.703, 0.9178, 0.7186], ["O", 0.9497, 0.8549, 0.482], ["O", 0.0499, 0.7202, 0.9625], ["Ta", 0.463, 0.1681, 0.8433], ["O", 0.064, 0.6015, 0.8196], ["O", 0.1695, 0.8817, 0.5052], ["O", 0.167, 0.2078, 0.8143], ["O", 0.7119, 0.6392, 0.7211], ["Ta", 0.2582, 0.2023, 0.9425], ["O", 0.192, 0.9859, 0.8348], ["O", 0.1038, 0.8559, 0.8887], ["O", 0.4934, 0.052, 0.7295], ["O", 0.7954, 0.2102, 0.8713], ["Ta", 0.3366, 0.5578, 0.883], ["Ta", 0.8967, 0.4099, 0.5431], ["O", 0.0278, 0.9936, 0.5592], ["O", 0.0671, 0.1344, 0.6767], ["Ta", 0.0189, 0.7331, 0.7802], ["Ta", 0.0608, 0.0202, 0.8751], ["O", 0.176, 0.4883, 0.5838], ["O", 0.1192, 0.081, 0.4817], ["O", 0.3012, 0.5667, 0.6505], ["O", 0.7925, 0.3056, 0.5245], ["Ta", 0.2605, 0.8357, 0.8563], ["O", 0.9471, 0.063, 0.8414], ["O", 0.4588, 0.5346, 0.7411], ["O", 0.5223, 0.0857, 0.9745], ["Ta", 0.4402, 0.5592, 0.684], ["Ta", 0.4668, 0.9721, 0.9372], ["O", 0.805, 0.437, 0.7333], ["O", 0.1315, 0.7463, 0.7288], ["O", 0.9751, 0.9886, 0.9251]]}, "structure_after_r2scan": {"lattice_angstrom": [[11.782, 0.0, 0.0], [0.0, 11.782, 0.0], [0.0, 0.0, 31.985]], "sites_fractional": [["Ga", 0.0497, 0.0031, 0.4532], ["In", 0.2435, 0.2722, 0.4636], ["Ga", 0.0023, 0.5304, 0.4468], ["In", 0.304, 0.7912, 0.4699], ["Ga", 0.4902, 0.0198, 0.4648], ["In", 0.7329, 0.1969, 0.4747], ["Ga", 0.4964, 0.4836, 0.449], ["In", 0.7552, 0.7702, 0.4591], ["As", 0.1151, 0.3847, 0.4124], ["As", 0.3816, 0.1436, 0.4167], ["As", 0.1417, 0.8597, 0.4112], ["As", 0.3907, 0.6372, 0.4163], ["As", 0.6269, 0.3497, 0.4173], ["As", 0.8968, 0.1275, 0.4198], ["As", 0.6131, 0.8927, 0.4174], ["As", 0.8656, 0.6352, 0.4071], ["Ga", 0.9998, 0.2516, 0.3691], ["In", 0.2585, 0.0087, 0.3689], ["Ga", 0.0017, 0.7518, 0.3671], ["In", 0.2558, 0.5085, 0.3689], ["Ga", 0.5016, 0.2496, 0.3682], ["In", 0.759, 0.0071, 0.3705], ["Ga", 0.5066, 0.7577, 0.3692], ["In", 0.7418, 0.489, 0.368], ["As", 0.1151, 0.125, 0.3223], ["As", 0.385, 0.375, 0.3223], ["As", 0.1151, 0.625, 0.3223], ["As", 0.385, 0.875, 0.3223], ["As", 0.6151, 0.125, 0.3223], ["As", 0.885, 0.375, 0.3223], ["As", 0.6151, 0.625, 0.3223], ["As", 0.885, 0.875, 0.3223], ["Ga", 0.0, 0.0, 0.2763], ["In", 0.25, 0.25, 0.2763], ["Ga", 0.0, 0.5, 0.2763], ["In", 0.25, 0.75, 0.2763], ["Ga", 0.5, 0.0, 0.2763], ["In", 0.75, 0.25, 0.2763], ["Ga", 0.5, 0.5, 0.2763], ["In", 0.75, 0.75, 0.2763], ["As", 0.1151, 0.375, 0.2302], ["As", 0.385, 0.125, 0.2302], ["As", 0.1151, 0.875, 0.2302], ["As", 0.385, 0.625, 0.2302], ["As", 0.6151, 0.375, 0.2302], ["As", 0.885, 0.125, 0.2302], ["As", 0.6151, 0.875, 0.2302], ["As", 0.885, 0.625, 0.2302], ["Ga", 0.0, 0.25, 0.1842], ["In", 0.25, 0.0, 0.1842], ["Ga", 0.0, 0.75, 0.1842], ["In", 0.25, 0.5, 0.1842], ["Ga", 0.5, 0.25, 0.1842], ["In", 0.75, 0.0, 0.1842], ["Ga", 0.5, 0.75, 0.1842], ["In", 0.75, 0.5, 0.1842], ["As", 0.1151, 0.125, 0.1381], ["As", 0.385, 0.375, 0.1381], ["As", 0.1151, 0.625, 0.1381], ["As", 0.385, 0.875, 0.1381], ["As", 0.6151, 0.125, 0.1381], ["As", 0.885, 0.375, 0.1381], ["As", 0.6151, 0.625, 0.1381], ["As", 0.885, 0.875, 0.1381], ["Ga", 0.9995, 0.002, 0.0941], ["In", 0.2408, 0.2593, 0.0923], ["Ga", 0.9949, 0.5032, 0.0903], ["In", 0.2482, 0.7472, 0.0923], ["Ga", 0.5029, 0.9992, 0.0945], ["In", 0.7474, 0.2537, 0.0888], ["Ga", 0.4979, 0.4976, 0.0907], ["In", 0.7492, 0.7475, 0.0909], ["As", 0.1137, 0.3841, 0.0412], ["As", 0.3697, 0.1118, 0.0548], ["As", 0.1075, 0.8737, 0.0481], ["As", 0.3744, 0.6162, 0.0454], ["As", 0.6004, 0.3688, 0.0391], ["As", 0.8897, 0.1203, 0.0465], ["As", 0.6168, 0.8824, 0.0468], ["As", 0.8596, 0.6029, 0.0416], ["Ga", 0.0183, 0.2308, 0.0013], ["In", 0.2544, 0.9842, 0.0031], ["Ga", 0.9737, 0.7501, 0.0111], ["In", 0.2765, 0.4674, 0.9919], ["Ga", 0.4787, 0.2139, 0.0036], ["In", 0.7667, 0.985, 0.9987], ["Ga", 0.4784, 0.7669, 0.0077], ["In", 0.6963, 0.511, 0.9832], ["Ta", 0.6, 0.6977, 0.9177], ["O", 0.1708, 0.1788, 0.5941], ["O", 0.387, 0.8743, 0.9805], ["O", 0.2484, 0.9601, 0.7451], ["O", 0.2411, 0.9883, 0.5626], ["O", 0.7205, 0.7302, 0.5213], ["O", 0.5491, 0.6521, 0.6584], ["O", 0.0054, 0.3622, 0.5691], ["O", 0.2563, 0.4335, 0.8525], ["O", 0.4648, 0.4333, 0.6567], ["O", 0.3535, 0.23, 0.6727], ["Ta", 0.7799, 0.8245, 0.8413], ["Ta", 0.9832, 0.4726, 0.7996], ["O", 0.3596, 0.8181, 0.8056], ["O", 0.9716, 0.7096, 0.552], ["O", 0.9281, 0.4544, 0.4893], ["O", 0.183, 0.346, 0.6385], ["O", 0.607, 0.1344, 0.8227], ["Ta", 0.1425, 0.0931, 0.5373], ["O", 0.6782, 0.4601, 0.6435], ["Ta", 0.1993, 0.186, 0.6549], ["O", 0.0264, 0.38, 0.8458], ["O", 0.8663, 0.0592, 0.6896], ["O", 0.3102, 0.6916, 0.7069], ["O", 0.5706, 0.8596, 0.9336], ["O", 0.3727, 0.4039, 0.4825], ["O", 0.7641, 0.9383, 0.796], ["Ta", 0.761, 0.0928, 0.8303], ["O", 0.6805, 0.0768, 0.5753], ["O", 0.4019, 0.9184, 0.4912], ["Ta", 0.1678, 0.6697, 0.6732], ["O", 0.8828, 0.5983, 0.6602], ["O", 0.1803, 0.2597, 0.526], ["O", 0.5697, 0.1261, 0.5003], ["O", 0.7079, 0.3588, 0.9459], ["O", 0.3889, 0.5872, 0.5605], ["O", 0.3314, 0.3685, 0.5684], ["O", 0.4826, 0.0701, 0.8844], ["O", 0.9957, 0.399, 0.7482], ["O", 0.2414, 0.6857, 0.8694], ["O", 0.2214, 0.1741, 0.7262], ["Ta", 0.1642, 0.0875, 0.7727], ["O", 0.2146, 0.7404, 0.5282], ["O", 0.7296, 0.7111, 0.617], ["O", 0.2978, 0.5249, 0.9328], ["Ta", 0.3518, 0.9593, 0.6065], ["Ta", 0.5352, 0.9459, 0.7021], ["O", 0.4463, 0.8437, 0.7305], ["Ta", 0.1745, 0.3586, 0.5797], ["O", 0.9374, 0.7959, 0.8184], ["O", 0.3534, 0.8876, 0.8896], ["O", 0.922, 0.8549, 0.7404], ["O", 0.7454, 0.1102, 0.9546], ["Ta", 0.1643, 0.3073, 0.8607], ["O", 0.301, 0.0499, 0.9424], ["Ta", 0.974, 0.8295, 0.9272], ["O", 0.4811, 0.6117, 0.8954], ["O", 0.7374, 0.7158, 0.7968], ["Ta", 0.5987, 0.327, 0.6632], ["O", 0.811, 0.1294, 0.7742], ["O", 0.549, 0.5301, 0.5004], ["Ta", 0.7447, 0.5854, 0.7656], ["O", 0.1233, 0.1582, 0.8926], ["Ta", 0.2552, 0.6616, 0.5791], ["O", 0.023, 0.0517, 0.7583], ["Ta", 0.4655, 0.4558, 0.7855], ["O", 0.9207, 0.6164, 0.7486], ["O", 0.651, 0.758, 0.866], ["Ta", 0.8108, 0.7135, 0.5664], ["O", 0.1504, 0.1598, 0.9825], ["O", 0.1602, 0.7919, 0.794], ["O", 0.3731, 0.1409, 0.7915], ["O", 0.258, 0.0271, 0.6463], ["O", 0.3243, 0.2239, 0.8792], ["Ta", 0.3919, 0.2196, 0.7298], ["O", 0.4374, 0.0732, 0.5741], ["Ta", 0.7198, 0.6068, 0.6633], ["Ta", 0.5575, 0.1668, 0.5624], ["O", 0.7228, 0.6054, 0.9291], ["O", 0.8166, 0.5445, 0.5643], ["O", 0.56, 0.2332, 0.6194], ["Ta", 0.7969, 0.2393, 0.9299], ["O", 0.5362, 0.2959, 0.7176], ["O", 0.4858, 0.9481, 0.6464], ["Ta", 0.4446, 0.4466, 0.5341], ["O", 0.3394, 0.8035, 0.6005], ["O", 0.8672, 0.7727, 0.8917], ["O", 0.747, 0.9681, 0.8694], ["O", 0.4042, 0.5618, 0.82], ["Ta", 0.8346, 0.0365, 0.5597], ["O", 0.4875, 0.3331, 0.8282], ["Ta", 0.9361, 0.4792, 0.6976], ["O", 0.1682, 0.3385, 0.9223], ["Ta", 0.8864, 0.1952, 0.6599], ["O", 0.9318, 0.3571, 0.662], ["O", 0.3598, 0.2936, 0.973], ["O", 0.9375, 0.2672, 0.9539], ["O", 0.0826, 0.6457, 0.4718], ["O", 0.6211, 0.4957, 0.7831], ["O", 0.7965, 0.0449, 0.5047], ["O", 0.7379, 0.2497, 0.6752], ["Ta", 0.8377, 0.9912, 0.7421], ["O", 0.0907, 0.5417, 0.6882], ["Ta", 0.0439, 0.7707, 0.5056], ["O", 0.865, 0.1509, 0.6066], ["O", 0.8406, 0.8841, 0.5729], ["O", 0.8782, 0.8529, 0.9785], ["O", 0.3546, 0.3531, 0.76], ["Ta", 0.2868, 0.8117, 0.7516], ["O", 0.5454, 0.3251, 0.5453], ["O", 0.5645, 0.6646, 0.9778], ["O", 0.1328, 0.7233, 0.6204], ["O", 0.8325, 0.4997, 0.8093], ["O", 0.6905, 0.9469, 0.7164], ["O", 0.9172, 0.8203, 0.4769], ["O", 0.0509, 0.7241, 0.9603], ["Ta", 0.4541, 0.1797, 0.8393], ["O", 0.0727, 0.5993, 0.8024], ["O", 0.0891, 0.9313, 0.5065], ["O", 0.1557, 0.2142, 0.8115], ["O", 0.6996, 0.6737, 0.7163], ["Ta", 0.2529, 0.2097, 0.9391], ["O", 0.1836, 0.9928, 0.8301], ["O", 0.0998, 0.8598, 0.8842], ["O", 0.4806, 0.0783, 0.723], ["O", 0.7925, 0.2116, 0.8712], ["Ta", 0.3327, 0.5621, 0.8783], ["Ta", 0.8783, 0.4115, 0.5404], ["O", 0.9908, 0.0882, 0.5491], ["O", 0.0497, 0.1701, 0.6715], ["Ta", 0.0115, 0.7438, 0.7715], ["Ta", 0.0584, 0.0252, 0.8725], ["O", 0.1696, 0.5239, 0.5719], ["O", 0.1542, 0.1098, 0.4754], ["O", 0.2938, 0.5952, 0.6402], ["O", 0.7823, 0.2897, 0.5286], ["Ta", 0.2532, 0.8405, 0.8501], ["O", 0.94, 0.0589, 0.84], ["O", 0.4515, 0.54, 0.7335], ["O", 0.5143, 0.0904, 0.9694], ["Ta", 0.427, 0.5743, 0.6771], ["Ta", 0.4591, 0.9776, 0.9321], ["O", 0.78, 0.476, 0.7165], ["O", 0.1235, 0.7673, 0.7195], ["O", 0.9817, 0.9932, 0.9247]]}, "definitions": "The barrier for holes is the channel's valence edge less the insulator's, and that for electrons is the insulator's conduction edge less the channel's. By our own rule, the glass's valence edge passes over one filled level for every 20 anions, which in oxides usually puts it 0.2 to 0.7 eV under the highest, and with nitrogen can put it further. Its conduction edge passes over up to as many empty levels that are spread over fewer than ten atoms.", "run_times": ["r²SCAN and HSE06 on the channel's crystal in our DFT code (8 atoms): 279 s on 16 vCPUs (AMD EPYC).", "melt, quench and vibrations of the glass with PET-MAD, 6 runs (98 atoms): 900 to 1,981 s each on 4 vCPUs (AMD EPYC, Intel Xeon).", "r²SCAN relaxation of the glass in our DFT code, 6 runs (98 atoms): 135 to 507 s each on 16 vCPUs (AMD EPYC, Intel Xeon).", "levels of the glass in our DFT code, once with HSE06 and twice with dielectric-dependent PBE0, 6 runs (98 atoms): 205 to 414 s each on 16 vCPUs (AMD EPYC).", "melt and quench of the insulator on the channel with PET-MAD, 10 runs (233 atoms): 737 to 1,172 s each on 16 vCPUs (AMD EPYC, Intel Xeon).", "r²SCAN relaxation of the stack in our DFT code, 10 runs (233 atoms): 228 to 781 s each on 16 vCPUs (AMD EPYC, Intel Xeon)."]}